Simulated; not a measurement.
{"material": "monolayer ZrSe₂ on PdTe₂", "family": "contacts to monolayer semiconductors", "design": {"channel": "ZrSe2", "contact": "PdTe2", "face": null}, "system": "monolayer ZrSe₂ on PdTe₂", "channel": "ZrSe₂", "contact": "PdTe₂", "contact_structure": "1T", "contact_face": "(0001)", "method": "One unstrained sheet on a slab of the contact, relaxed in r²SCAN+rVV10 by our DFT code, with 0.1 eV of Gaussian smearing, from a structure that the learned potential PET-MAD had chosen and relaxed. The free sheet's HSE06 band edges, with spin–orbit shifts from r²SCAN in VASP, are placed by the electrostatic potential at the sheet's innermost atoms. The values are the cells' weighted mean.", "check_against_measurements": {"summary": "Against published spectra of 18 monolayers on clean conductors (such as those of Bruix et al.), hole barriers were 0.20 eV off (root mean square, and 0.64 at worst), and the change from one channel to another 0.13 eV off, while three monolayer transistors' electron barriers (Xing et al. and Liu et al.) were 0.16 to 0.63 eV under the calculated ones. The change from one contact to another is much less sure: in those spectra it was 0.23 eV off, no better than predicting no change (0.20), and in devices, mostly of thicker flakes that were calculated as one sheet, it was 0.34 eV off against 0.42, a gain that rests on one laboratory's series, with only 5 of 14 large calculated changes measured at half their size or more. One more measured contact gave no result, as its relaxation didn't settle. A later comparison, with one spectrum each of MoSSe, WSSe, PtTe₂, phosphorene, arsenene and PbI₂ (such as that of Sakano et al.), was worse: their hole barriers were 0.38 eV off (0.73 for phosphorene), and a change of channel 0.41 eV, against 0.73 for predicting none. Beyond those, only the dichalcogenides of Mo and W, PtSe₂, InSe and GaSe were compared. The other properties, the metallic compounds and most of the other contacts weren't.", "properties": {"electron barrier": {"bar": "missed, with an error of 0.23 eV in a change of contact in spectra, against 0.20 for predicting no change, though it met the bar in devices and, over all the spectra, for a change of channel", "least_change_taken_as_resolved": "0.45 eV"}, "hole barrier": {"bar": "missed, with an error of 0.23 eV in a change of contact in spectra, against 0.20 for predicting no change, though it met the bar in devices and, over all the spectra, for a change of channel", "least_change_taken_as_resolved": "0.45 eV"}}, "failed": {"a barrier's change between two contacts, against spectra": "an error in a change of 0.23 eV, against a bar of 0.40 and 0.20 for predicting no change, though it beat that against devices"}}, "limits": "This is an ideal, clean and static contact to an undoped sheet, unlike a metal that is evaporated straight onto one. The free sheet's edges are moved rigidly, which leaves out the contact's screening of the gap and the mixing of their states. Barriers read from transistors can be far lower. Only pure Fe, Co and Ni have spin, and no charge density wave is looked for. The sheet can shift one thin slab's work function by up to about 0.3 eV.", "definitions": "The electron barrier is the sheet's conduction edge less the Fermi level, and the hole barrier the Fermi level less its valence edge. The spacing is between the two facing planes of atoms. The work of separation parts the two without letting either relax.", "free_sheet": {"structure": "1T", "lattice_A": [3.792, 3.792], "ionisation_energy_eV": 6.015, "electron_affinity_eV": 4.972}, "values": {"electron_barrier_eV": 0.263, "hole_barrier_eV": 0.779, "work_function_of_slab_underside_eV": 4.792, "vacuum_level_change_on_adding_sheet_eV": 0.416, "rigid_work_of_separation_J_per_m2": 0.276, "spacing_between_outer_planes_A": 3.331}, "cells": [{"contact_thickness": "2 layers", "contact_strains": [0.0404, -0.0369], "area_A2": 199.28, "weight": 1, "values": {"electron_barrier_eV": 0.263, "hole_barrier_eV": 0.779, "work_function_of_slab_underside_eV": 4.792, "vacuum_level_change_on_adding_sheet_eV": 0.416, "rigid_work_of_separation_J_per_m2": 0.276, "spacing_between_outer_planes_A": 3.331}, "largest_force_eV_per_A": 0.013, "structure_from_learned_potential": {"cell_A": [[-3.792, 13.137, 0.0], [-15.169, 0.0, 0.0], [0.0, 0.0, 28.565]], "symbols": ["Zr", "Se", "Se", "Zr", "Se", "Se", "Zr", "Se", "Se", "Zr", "Se", "Se", "Zr", "Se", "Se", "Zr", "Se", "Se", "Zr", "Se", "Se", "Zr", "Se", "Se", "Zr", "Se", "Se", "Zr", "Se", "Se", "Zr", "Se", "Se", "Zr", "Se", "Se", "Zr", "Se", "Se", "Zr", "Se", "Se", "Zr", "Se", "Se", "Zr", "Se", "Se", "Te", "Te", "Te", "Te", "Te", "Te", "Te", "Te", "Te", "Te", "Te", "Te", "Te", "Te", "Pd", "Pd", "Pd", "Pd", "Pd", "Pd", "Pd", "Pd", "Pd", "Pd", "Pd", "Pd", "Pd", "Pd", "Te", "Te", "Te", "Te", "Te", "Te", "Te", "Te", "Te", "Te", "Te", "Te", "Te", "Te", "Te", "Te", "Te", "Te", "Te", "Te", "Te", "Te", "Te", "Te", "Te", "Te", "Te", "Te", "Pd", "Pd", "Pd", "Pd", "Pd", "Pd", "Pd", "Pd", "Pd", "Pd", "Pd", "Pd", "Pd", "Pd", "Te", "Te", "Te", "Te", "Te", "Te", "Te", "Te", "Te", "Te", "Te", "Te", "Te", "Te"], "positions_A": [[-19.525, 8.071, 19.935], [-19.522, 10.253, 21.511], [-17.627, 9.162, 18.352], [-21.439, 11.348, 19.98], [-21.428, 13.532, 21.565], [-19.553, 12.458, 18.414], [-23.326, 14.65, 20.025], [-23.324, 16.86, 21.554], [-21.417, 15.729, 18.461], [-25.209, 17.939, 19.965], [-25.218, 20.14, 21.501], [-23.289, 19.01, 18.391], [-15.727, 8.066, 19.936], [-15.728, 10.26, 21.489], [-13.839, 9.164, 18.34], [-17.639, 11.34, 19.945], [-17.609, 13.522, 21.531], [-15.751, 12.452, 18.358], [-19.529, 14.625, 20.021], [-19.506, 16.84, 21.554], [-17.651, 15.712, 18.415], [-21.408, 17.927, 20.003], [-21.415, 20.146, 21.514], [-19.514, 18.992, 18.398], [-11.946, 8.07, 19.921], [-11.962, 10.257, 21.491], [-10.053, 9.188, 18.357], [-13.848, 11.355, 19.924], [-13.84, 13.536, 21.504], [-11.939, 12.478, 18.372], [-15.738, 14.627, 19.956], [-15.714, 16.827, 21.512], [-13.836, 15.731, 18.371], [-17.618, 17.912, 19.972], [-17.619, 20.128, 21.498], [-15.735, 18.998, 18.361], [-8.159, 8.073, 19.931], [-8.17, 10.253, 21.514], [-6.262, 9.185, 18.366], [-10.064, 11.364, 19.961], [-10.073, 13.546, 21.54], [-8.158, 12.483, 18.427], [-11.949, 14.651, 19.962], [-11.945, 16.848, 21.512], [-10.021, 15.749, 18.416], [-13.834, 17.924, 19.939], [-13.842, 20.123, 21.487], [-11.926, 19.021, 18.356], [0.315, -0.126, 15.05], [-2.715, 2.674, 15.022], [-6.774, 1.685, 15.056], [-10.815, 0.776, 15.071], [-1.647, 6.45, 15.054], [-5.693, 5.472, 15.069], [-9.752, 4.54, 15.095], [-13.812, 3.642, 15.061], [-4.573, 9.25, 15.065], [-8.643, 8.29, 15.091], [-12.742, 7.379, 15.079], [-7.55, 12.037, 15.044], [-11.643, 11.08, 15.068], [-15.703, 10.182, 15.064], [-15.568, 2.095, 13.692], [-3.403, 4.904, 13.684], [-7.461, 3.937, 13.722], [-11.51, 3.016, 13.72], [-2.303, 8.665, 13.677], [-6.36, 7.711, 13.717], [-10.432, 6.767, 13.735], [-14.504, 5.852, 13.698], [-5.258, 11.472, 13.691], [-9.34, 10.504, 13.71], [-13.416, 9.58, 13.687], [-4.474, 1.122, 13.684], [-8.537, 0.171, 13.692], [-16.373, 12.404, 13.683], [-2.16, 0.556, 12.34], [-5.168, 3.355, 12.35], [-9.222, 2.406, 12.365], [-13.269, 1.495, 12.347], [-4.072, 7.13, 12.341], [-8.132, 6.171, 12.388], [-12.196, 5.243, 12.375], [-16.264, 4.318, 12.341], [-7.032, 9.934, 12.363], [-11.109, 8.981, 12.362], [-15.181, 8.064, 12.326], [-10.031, 12.72, 12.343], [-14.092, 11.795, 12.322], [-18.138, 10.885, 12.324], [0.0, 0.0, 9.739], [-2.98, 2.815, 9.739], [-7.043, 1.877, 9.739], [-11.106, 0.938, 9.739], [-1.896, 6.568, 9.739], [-5.959, 5.63, 9.739], [-10.022, 4.692, 9.739], [-14.086, 3.753, 9.739], [-4.876, 9.384, 9.739], [-8.939, 8.445, 9.739], [-13.002, 7.507, 9.739], [-7.856, 12.199, 9.739], [-11.919, 11.26, 9.739], [-15.982, 10.322, 9.739], [-15.801, 2.19, 8.381], [-3.612, 5.005, 8.381], [-7.675, 4.066, 8.381], [-11.738, 3.128, 8.381], [-2.528, 8.758, 8.381], [-6.591, 7.82, 8.381], [-10.655, 6.881, 8.381], [-14.718, 5.943, 8.381], [-5.508, 11.573, 8.381], [-9.571, 10.635, 8.381], [-13.634, 9.696, 8.381], [-4.695, 1.251, 8.381], [-8.758, 0.313, 8.381], [-16.614, 12.511, 8.381], [-2.348, 0.626, 7.0], [-5.327, 3.441, 7.0], [-9.39, 2.502, 7.0], [-13.454, 1.564, 7.0], [-4.244, 7.194, 7.0], [-8.307, 6.256, 7.0], [-12.37, 5.317, 7.0], [-16.433, 4.379, 7.0], [-7.223, 10.009, 7.0], [-11.287, 9.071, 7.0], [-15.35, 8.132, 7.0], [-10.203, 12.824, 7.0], [-14.266, 11.886, 7.0], [-18.33, 10.948, 7.0]]}, "structure_after_dft": {"cell_A": [[-3.792, 13.137, 0.0], [-15.169, 0.0, 0.0], [0.0, 0.0, 28.565]], "symbols": ["Zr", "Se", "Se", "Zr", "Se", "Se", "Zr", "Se", "Se", "Zr", "Se", "Se", "Zr", "Se", "Se", "Zr", "Se", "Se", "Zr", "Se", "Se", "Zr", "Se", "Se", "Zr", "Se", "Se", "Zr", "Se", "Se", "Zr", "Se", "Se", "Zr", "Se", "Se", "Zr", "Se", "Se", "Zr", "Se", "Se", "Zr", "Se", "Se", "Zr", "Se", "Se", "Te", "Te", "Te", "Te", "Te", "Te", "Te", "Te", "Te", "Te", "Te", "Te", "Te", "Te", "Pd", "Pd", "Pd", "Pd", "Pd", "Pd", "Pd", "Pd", "Pd", "Pd", "Pd", "Pd", "Pd", "Pd", "Te", "Te", "Te", "Te", "Te", "Te", "Te", "Te", "Te", "Te", "Te", "Te", "Te", "Te", "Te", "Te", "Te", "Te", "Te", "Te", "Te", "Te", "Te", "Te", "Te", "Te", "Te", "Te", "Pd", "Pd", "Pd", "Pd", "Pd", "Pd", "Pd", "Pd", "Pd", "Pd", "Pd", "Pd", "Pd", "Pd", "Te", "Te", "Te", "Te", "Te", "Te", "Te", "Te", "Te", "Te", "Te", "Te", "Te", "Te"], "positions_A": [[-19.523, 8.078, 19.912], [-19.521, 10.253, 21.486], [-17.629, 9.164, 18.319], [-21.437, 11.356, 19.947], [-21.425, 13.525, 21.542], [-19.551, 12.46, 18.377], [-23.322, 14.651, 19.995], [-23.326, 16.853, 21.537], [-21.422, 15.731, 18.432], [-25.205, 17.941, 19.941], [-25.222, 20.137, 21.478], [-23.29, 19.012, 18.369], [-15.728, 8.071, 19.896], [-15.726, 10.257, 21.459], [-13.84, 9.167, 18.302], [-17.635, 11.35, 19.91], [-17.609, 13.518, 21.504], [-15.751, 12.453, 18.32], [-19.526, 14.63, 19.986], [-19.505, 16.835, 21.532], [-17.65, 15.711, 18.383], [-21.409, 17.929, 19.976], [-21.412, 20.144, 21.492], [-19.52, 18.991, 18.367], [-11.944, 8.072, 19.88], [-11.96, 10.252, 21.456], [-10.051, 9.186, 18.316], [-13.844, 11.359, 19.883], [-13.841, 13.528, 21.477], [-11.94, 12.478, 18.334], [-15.731, 14.632, 19.923], [-15.712, 16.824, 21.483], [-13.834, 15.726, 18.338], [-17.619, 17.915, 19.94], [-17.618, 20.127, 21.466], [-15.739, 18.996, 18.326], [-8.154, 8.079, 19.894], [-8.171, 10.246, 21.482], [-6.253, 9.184, 18.334], [-10.061, 11.365, 19.919], [-10.073, 13.535, 21.515], [-8.157, 12.484, 18.391], [-11.942, 14.653, 19.933], [-11.95, 16.843, 21.488], [-10.022, 15.747, 18.39], [-13.83, 17.926, 19.901], [-13.843, 20.119, 21.451], [-11.921, 19.017, 18.327], [0.371, -0.132, 15.008], [-2.65, 2.672, 14.987], [-6.716, 1.691, 15.013], [-10.762, 0.773, 15.029], [-1.593, 6.443, 15.007], [-5.636, 5.472, 15.026], [-9.694, 4.535, 15.05], [-13.753, 3.631, 15.017], [-4.518, 9.247, 15.026], [-8.59, 8.294, 15.045], [-12.69, 7.377, 15.036], [-7.494, 12.041, 15.004], [-11.59, 11.089, 15.023], [-15.651, 10.18, 15.024], [-15.497, 2.083, 13.646], [-3.334, 4.895, 13.641], [-7.391, 3.935, 13.672], [-11.439, 3.006, 13.672], [-2.237, 8.655, 13.635], [-6.294, 7.704, 13.672], [-10.364, 6.76, 13.691], [-14.435, 5.84, 13.655], [-5.192, 11.461, 13.649], [-9.274, 10.504, 13.666], [-13.35, 9.576, 13.646], [-4.404, 1.123, 13.644], [-8.469, 0.173, 13.647], [-16.305, 12.394, 13.638], [-2.076, 0.538, 12.31], [-5.083, 3.344, 12.315], [-9.136, 2.398, 12.324], [-13.182, 1.478, 12.31], [-3.99, 7.114, 12.307], [-8.051, 6.161, 12.349], [-12.112, 5.228, 12.341], [-16.18, 4.299, 12.309], [-6.95, 9.918, 12.33], [-11.029, 8.97, 12.333], [-15.099, 8.049, 12.296], [-9.946, 12.714, 12.314], [-14.007, 11.785, 12.29], [-18.055, 10.868, 12.291], [0.0, 0.0, 9.805], [-2.98, 2.815, 9.805], [-7.043, 1.877, 9.805], [-11.106, 0.938, 9.805], [-1.896, 6.568, 9.805], [-5.959, 5.63, 9.805], [-10.022, 4.692, 9.805], [-14.086, 3.753, 9.805], [-4.876, 9.384, 9.805], [-8.939, 8.445, 9.805], [-13.002, 7.507, 9.805], [-7.856, 12.199, 9.805], [-11.919, 11.26, 9.805], [-15.982, 10.322, 9.805], [-15.801, 2.19, 8.459], [-3.612, 5.005, 8.459], [-7.675, 4.066, 8.459], [-11.738, 3.128, 8.459], [-2.528, 8.758, 8.459], [-6.591, 7.82, 8.459], [-10.655, 6.881, 8.459], [-14.718, 5.943, 8.459], [-5.508, 11.573, 8.459], [-9.571, 10.635, 8.459], [-13.634, 9.696, 8.459], [-4.695, 1.251, 8.459], [-8.758, 0.313, 8.459], [-16.614, 12.511, 8.459], [-2.348, 0.626, 7.084], [-5.327, 3.441, 7.084], [-9.39, 2.502, 7.084], [-13.454, 1.564, 7.084], [-4.244, 7.194, 7.084], [-8.307, 6.256, 7.084], [-12.37, 5.317, 7.084], [-16.433, 4.379, 7.084], [-7.223, 10.009, 7.084], [-11.287, 9.071, 7.084], [-15.35, 8.132, 7.084], [-10.203, 12.824, 7.084], [-14.266, 11.886, 7.084], [-18.33, 10.948, 7.084]]}}], "notes_on_the_results": {"notes": ["in the slab's own method the sheet's conduction edge lies at +0.09 eV from the Fermi level, so with 0.1 eV of smearing electrons enter that band and hold the Fermi level there; the electron barrier uses HSE06's edge with its spin–orbit shift, which lies at +0.18 eV from that one"]}, "run_times": ["starting structure from the learned potential PET-MAD (132 atoms): 33 s on 16 vCPUs (AMD EPYC).", "r²SCAN+rVV10 relaxation in our DFT code (132 atoms): 2,660 s on 60 vCPUs (AMD EPYC).", "r²SCAN+rVV10 single point in our DFT code (132 atoms): 207 s on 60 vCPUs (AMD EPYC).", "r²SCAN+rVV10 single points on the whole and its two parts in our DFT code (132 atoms): 501 s on 60 vCPUs (AMD EPYC)."]}